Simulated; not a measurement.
{"formula": "Na2CaMnCl6", "space_group": "R3", "property": "band gap", "method": {"name": "HSE06, without phonons or spin–orbit coupling", "program": "dft"}, "notes": ["The least direct gap is taken within one spin.", "Excitations within a partly filled d shell can absorb light far below this gap.", "Coordinates of k are in the reciprocal axes of the conventional cell.", "The remaining notes are on the crystal's structure and ground state.", "r²SCAN+U+rVV10 can choose the wrong magnetic order, or give one to a crystal that really has none."], "caution": "The crystal's structure or ground state is in some doubt; see the notes after the results.", "values": {"band_gap_eV": 5.83, "gap_type": "indirect", "valence_top_at": "zone-boundary point k = (0.5, 0, 0.5)", "conduction_bottom_at": "Γ", "least_direct_gap_eV": 5.96, "least_direct_gap_at": "Γ", "sizes_of_the_largest_moments_within_atomic_spheres_μB": {"Mn": 4.51}}, "structure": {"cell": {"a": 6.791, "c": 18.115}, "sites": [["Na", "3a", 0, 0, 0], ["Na", "3a", 0, 0, 0.4976], ["Ca", "3a", 0, 0, 0.1999], ["Mn", "3a", 0, 0, 0.6981], ["Cl", "9b", -0.0011, 0.3688, 0.4372], ["Cl", "9b", 0.0462, 0.6844, 0.2753]], "relaxed_in": "r²SCAN+U+rVV10 (U = 1.7 eV on Mn)", "starting_structure": "a calculated one from the Alexandria database"}, "ground_state": {"method": "r²SCAN+U+rVV10", "program": "dft", "energy_above_hull_meV_per_atom": 20, "band_gap_eV": 4.94, "magnetic_order": "ferromagnetic", "kind_of_order_is_decided_in_this_method": false}, "notes_on_the_results": {"notes": ["Both edges belong to the majority spin.", "The remaining notes are on the crystal's structure and ground state.", "The magnetic order is undecided, since the lowest states are too close to rank with confidence.", "The gap depends on the order: in r²SCAN+U+rVV10 and on the same k-points, another state, with opposed spins and no net moment, has a gap that is 0.09 eV wider."], "on_the_method": {"known_error": "We have no test on such salts of divalent manganese, and in our tests on ten ionic halides without moments, to which it gave 4 to 6 eV, HSE06 was 1.1 to 2.6 eV narrower than the measured band gap."}}, "run_times": {"this_property": ["HSE06 single point with band energies (10 atoms, 25 k-points, bands at 4 k-points, spin-polarised): 41 s on 16 vCPUs (Intel Xeon)."]}}